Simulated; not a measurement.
{"material": "amorphous Zr₀.₇Y₀.₃O₁.₈₅ on Ge", "family": "amorphous insulators on silicon, germanium and other cubic channels", "design": {"channel": "Ge", "host": "Zr", "guest": "Y", "share": 0.3, "nitrogen": 0}, "what": "one cell of amorphous Zr₀.₇Y₀.₃O₁.₈₅", "formula": "Y10Zr24O63", "method": "Quenched from the melt with the learned potential PET-MAD, which also gave the vibrations, and relaxed with its cell in r²SCAN (our DFT code). The gap with vibrations is from one snapshot, so its difference from the gap at rest is noisy. A gap is at Γ. It passes over one filled level for every 20 anions, and up to as many empty ones that are spread over fewer than ten atoms. The optical permittivity is from r²SCAN in VASP.", "check_against_measurements": {"summary": "This method failed its check, against internal photoemission from one group on 12 channels and photoemission from seven groups on silicon. Between channels, a change in the insulator's conduction edge over the channel's valence edge was 0.68 eV off (root mean square), where 0.5 was allowed and predicting no change gives 0.70. A change of insulator was 0.69 eV off for electrons, against 0.64, and 0.87 for holes, against 0.92. Without silica, both were about twice as far off as predicting no change. Against internal photoemission, the conduction edges of insulators other than silica lay 0.5 eV too low on silicon, on average, and 0.5 eV too high on germanium. Barriers for holes were 0.7 eV too high on average, and Al₂O₃'s and HfO₂'s on silicon 0.9 to 2.3 eV too high. Nine of the alloy channels weren't compared, SiGe among them. The channel's gap, which the barrier for electrons subtracts, is unchecked, as are the density, the permittivity and the bonds.", "properties": {}}, "caveats": ["By our own rule, a cell is partly crystallised if its cations' strongest Bragg peak is over half a perfect crystal's. Glassy ones have 0.15 to 0.4 of it, and some lie between.", "The hybrid's gaps of these glasses can miss those of real films by about 2 eV either way. Silica's is 9.9 eV against a measured 8.9 (Afanas'ev and Stesmans, 2000)."], "quench_ps": 13.8, "partly_crystallised": false, "density_g_cm3": 5.127, "optical_permittivity_zz": 4.25, "gap_ev": {"r2scan": 4.289, "hse06": 5.359, "dielectric_dependent_pbe0": 5.983, "dielectric_dependent_pbe0_with_vibrations": 5.649}, "cations": {"Y": {"anions_around": 6.6, "median_bond_angstrom": 2.293}, "Zr": {"anions_around": 6.458, "median_bond_angstrom": 2.117}}, "largest_force_left_ev_angstrom": 0.034, "structure_from_learned_potential": {"lattice_angstrom": [[10.988, 0.0, 0.0], [0.0, 10.988, 0.0], [0.0, 0.0, 10.988]], "sites_fractional": [["O", 0.5013, 0.6439, 0.7396], ["O", 0.1596, 0.272, 0.1112], ["O", 0.6997, 0.7027, 0.8632], ["O", 0.4972, 0.6828, 0.1184], ["Y", 0.0461, 0.1703, 0.5015], ["O", 0.6856, 0.252, 0.0992], ["O", 0.3599, 0.1554, 0.3744], ["Y", 0.7017, 0.646, 0.3823], ["Zr", 0.3938, 0.5789, 0.3371], ["O", 0.1171, 0.3311, 0.3862], ["O", 0.9104, 0.894, 0.708], ["Y", 0.0578, 0.37, 0.9707], ["O", 0.5674, 0.4849, 0.3548], ["O", 0.6155, 0.2017, 0.5814], ["O", 0.8679, 0.6167, 0.7025], ["Y", 0.7566, 0.1159, 0.2505], ["O", 0.5135, 0.2941, 0.8871], ["O", 0.0843, 0.7241, 0.7362], ["Zr", 0.0442, 0.9032, 0.3541], ["Zr", 0.9774, 0.6734, 0.5669], ["O", 0.4028, 0.0858, 0.8728], ["O", 0.3233, 0.8074, 0.6992], ["Zr", 0.3663, 0.2474, 0.9922], ["O", 0.651, 0.4949, 0.0609], ["Zr", 0.5142, 0.8334, 0.7255], ["Zr", 0.9516, 0.3896, 0.3261], ["Zr", 0.097, 0.9247, 0.68], ["O", 0.2945, 0.6364, 0.4754], ["Y", 0.8978, 0.7454, 0.8481], ["O", 0.857, 0.2958, 0.4627], ["O", 0.2308, 0.7623, 0.9661], ["O", 0.9269, 0.2378, 0.2314], ["O", 0.5661, 0.445, 0.6127], ["Y", 0.8731, 0.0669, 0.833], ["Zr", 0.2065, 0.4519, 0.5258], ["Zr", 0.6812, 0.5929, 0.6852], ["Zr", 0.241, 0.6446, 0.819], ["O", 0.4015, 0.9124, 0.1211], ["Zr", 0.5555, 0.1386, 0.7503], ["O", 0.3715, 0.1483, 0.1356], ["O", 0.0004, 0.4869, 0.1624], ["Zr", 0.3034, 0.0152, 0.2495], ["Zr", 0.6768, 0.3562, 0.4863], ["Zr", 0.5942, 0.3804, 0.2016], ["Zr", 0.2384, 0.1634, 0.7272], ["O", 0.0394, 0.5304, 0.4785], ["O", 0.9227, 0.9965, 0.2122], ["O", 0.7844, 0.4697, 0.2732], ["O", 0.1009, 0.8139, 0.5186], ["O", 0.4733, 0.8218, 0.9036], ["O", 0.3898, 0.5328, 0.9052], ["O", 0.1304, 0.5497, 0.9302], ["O", 0.4493, 0.9441, 0.349], ["O", 0.6296, 0.478, 0.8304], ["O", 0.8609, 0.762, 0.4579], ["Zr", 0.3115, 0.9267, 0.9567], ["Y", 0.7721, 0.9222, 0.5574], ["O", 0.4701, 0.99, 0.6041], ["O", 0.6164, 0.2467, 0.3402], ["Zr", 0.7044, 0.3415, 0.9346], ["O", 0.6472, 0.7598, 0.5969], ["O", 0.8817, 0.9162, 0.9627], ["O", 0.9411, 0.0048, 0.4735], ["O", 0.7409, 0.706, 0.192], ["O", 0.0226, 0.1086, 0.7038], ["O", 0.1895, 0.9928, 0.824], ["O", 0.1623, 0.2941, 0.6183], ["O", 0.3477, 0.4146, 0.4215], ["O", 0.9266, 0.6874, 0.0337], ["O", 0.1831, 0.0006, 0.0828], ["O", 0.2232, 0.8585, 0.3189], ["O", 0.6875, 0.9416, 0.1597], ["O", 0.6772, 0.0157, 0.4084], ["O", 0.279, 0.5028, 0.6926], ["O", 0.1269, 0.0791, 0.3099], ["O", 0.4283, 0.3727, 0.1361], ["Y", 0.2803, 0.3064, 0.268], ["Zr", 0.5421, 0.6362, 0.9465], ["O", 0.5157, 0.7254, 0.3609], ["O", 0.2602, 0.5518, 0.2218], ["O", 0.7592, 0.5221, 0.5228], ["Zr", 0.8531, 0.8462, 0.1276], ["O", 0.0014, 0.7752, 0.2306], ["Zr", 0.5412, 0.8353, 0.2072], ["Zr", 0.8301, 0.5501, 0.1069], ["Zr", 0.4465, 0.4314, 0.751], ["Y", 0.1298, 0.6542, 0.1157], ["O", 0.401, 0.2485, 0.687], ["O", 0.7245, 0.2039, 0.816], ["O", 0.862, 0.4329, 0.9587], ["O", 0.2047, 0.0338, 0.5741], ["Y", 0.3191, 0.8345, 0.4953], ["O", 0.965, 0.1794, 0.9733], ["O", 0.6559, 0.9792, 0.7455], ["Zr", 0.0471, 0.1207, 0.1264], ["Zr", 0.5142, 0.0929, 0.4534], ["O", 0.2236, 0.2755, 0.8772]]}, "structure_after_r2scan": {"lattice_angstrom": [[10.786, 0.017, 0.148], [0.017, 11.024, 0.079], [0.148, 0.079, 11.132]], "sites_fractional": [["O", 0.4931, 0.6376, 0.734], ["O", 0.1725, 0.2733, 0.1078], ["O", 0.6903, 0.7078, 0.8554], ["O", 0.4923, 0.6785, 0.1193], ["Y", 0.0535, 0.1697, 0.5027], ["O", 0.6854, 0.2551, 0.102], ["O", 0.3603, 0.1477, 0.3778], ["Y", 0.6988, 0.652, 0.3897], ["Zr", 0.3912, 0.5777, 0.3269], ["O", 0.1173, 0.3321, 0.388], ["O", 0.9098, 0.8996, 0.7108], ["Y", 0.0593, 0.3752, 0.9747], ["O", 0.5676, 0.4882, 0.3573], ["O", 0.6176, 0.1897, 0.5821], ["O", 0.8662, 0.6169, 0.702], ["Y", 0.7549, 0.1162, 0.2456], ["O", 0.5102, 0.2958, 0.8925], ["O", 0.0806, 0.7235, 0.7325], ["Zr", 0.0435, 0.9004, 0.355], ["Zr", 0.9792, 0.6748, 0.5662], ["O", 0.4, 0.0873, 0.8778], ["O", 0.3152, 0.8041, 0.6943], ["Zr", 0.3598, 0.247, 0.9987], ["O", 0.6488, 0.4965, 0.0642], ["Zr", 0.5122, 0.8284, 0.7197], ["Zr", 0.9527, 0.3918, 0.3266], ["Zr", 0.1037, 0.9226, 0.6777], ["O", 0.2926, 0.6304, 0.4705], ["Y", 0.8933, 0.7465, 0.8464], ["O", 0.8578, 0.2988, 0.4653], ["O", 0.2203, 0.7656, 0.9598], ["O", 0.9285, 0.2413, 0.2334], ["O", 0.5717, 0.4318, 0.6255], ["Y", 0.8838, 0.0713, 0.8393], ["Zr", 0.2078, 0.4527, 0.5247], ["Zr", 0.6795, 0.5885, 0.686], ["Zr", 0.2401, 0.6497, 0.8133], ["O", 0.4045, 0.909, 0.1147], ["Zr", 0.5578, 0.1455, 0.7587], ["O", 0.3829, 0.1489, 0.1397], ["O", 0.0007, 0.4867, 0.1587], ["Zr", 0.3095, 0.013, 0.2467], ["Zr", 0.6764, 0.353, 0.4892], ["Zr", 0.5943, 0.3818, 0.208], ["Zr", 0.2325, 0.1651, 0.732], ["O", 0.0386, 0.5313, 0.48], ["O", 0.9246, 0.9976, 0.2131], ["O", 0.7844, 0.4721, 0.2748], ["O", 0.1054, 0.8143, 0.5177], ["O", 0.4617, 0.8132, 0.8974], ["O", 0.3825, 0.5332, 0.9072], ["O", 0.1246, 0.5535, 0.9255], ["O", 0.4619, 0.9472, 0.334], ["O", 0.6269, 0.4814, 0.8374], ["O", 0.8673, 0.7684, 0.4553], ["Zr", 0.3098, 0.9261, 0.9563], ["Y", 0.7728, 0.927, 0.5599], ["O", 0.4719, 0.959, 0.5808], ["O", 0.617, 0.2472, 0.3439], ["Zr", 0.7026, 0.3445, 0.9392], ["O", 0.6505, 0.7559, 0.5946], ["O", 0.883, 0.9161, 0.9621], ["O", 0.9467, 0.0057, 0.4778], ["O", 0.7358, 0.7111, 0.1969], ["O", 0.028, 0.1137, 0.7045], ["O", 0.1855, 0.9914, 0.8242], ["O", 0.1652, 0.2948, 0.6175], ["O", 0.3485, 0.4126, 0.4153], ["O", 0.921, 0.6898, 0.0324], ["O", 0.1871, 0.0056, 0.0832], ["O", 0.2265, 0.8596, 0.3199], ["O", 0.6888, 0.9454, 0.1549], ["O", 0.6859, 0.0143, 0.4056], ["O", 0.2761, 0.5038, 0.6913], ["O", 0.1307, 0.0818, 0.308], ["O", 0.428, 0.3759, 0.1439], ["Y", 0.2829, 0.2976, 0.2736], ["Zr", 0.5356, 0.634, 0.947], ["O", 0.5071, 0.727, 0.3604], ["O", 0.2525, 0.5563, 0.2211], ["O", 0.7566, 0.5229, 0.5221], ["Zr", 0.8555, 0.8484, 0.1271], ["O", 0.0045, 0.7774, 0.2271], ["Zr", 0.5446, 0.8316, 0.202], ["Zr", 0.8274, 0.5513, 0.1091], ["Zr", 0.4394, 0.4306, 0.7564], ["Y", 0.1281, 0.6543, 0.1091], ["O", 0.4034, 0.2458, 0.6916], ["O", 0.7277, 0.2052, 0.8226], ["O", 0.8616, 0.4351, 0.962], ["O", 0.2116, 0.0365, 0.5774], ["Y", 0.3283, 0.8263, 0.4883], ["O", 0.9696, 0.1806, 0.9792], ["O", 0.6396, 0.9786, 0.7447], ["Zr", 0.0506, 0.1242, 0.1315], ["Zr", 0.5168, 0.0855, 0.453], ["O", 0.2239, 0.2812, 0.8755]]}, "run_times": ["r²SCAN and HSE06 on the channel's crystal in our DFT code (8 atoms): 44 s on 16 vCPUs (Intel Xeon).", "melt, quench and vibrations of the glass with PET-MAD, 6 runs (97 atoms): 1,928 to 1,986 s each on 4 vCPUs (AMD EPYC).", "r²SCAN relaxation of the glass in our DFT code, 6 runs (97 atoms): 87 to 364 s each on 16 vCPUs (AMD EPYC, Intel Xeon).", "levels of the glass in our DFT code, once with HSE06 and twice with dielectric-dependent PBE0, 6 runs (97 atoms): 186 to 723 s each on 16 vCPUs (AMD EPYC, Intel Xeon).", "melt and quench of the insulator on the channel with PET-MAD, 10 runs (218 atoms): 545 to 1,784 s each on 16 vCPUs (AMD EPYC, Intel Xeon).", "r²SCAN relaxation of the stack in our DFT code, 10 runs (218 atoms): 170 to 434 s each on 16 vCPUs (AMD EPYC, Intel Xeon)."]}